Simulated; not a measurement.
{"formula": "YMg4Co", "space_group": "Pmma", "property": "magnetic ordering temperature, exchange couplings and magnons", "method": {"name": "r²SCAN linear response, with a classical Monte Carlo", "program": "The DFT code and UppASD 6.0.2"}, "notes": ["The spins are turned slightly, with all the electrons free to relax, and the energy is mapped on E = −Σ J e·e over pairs of unit vectors, so a positive J favours parallel spins.", "The Curie–Weiss temperature is much rougher than an ordering temperature, and can have the wrong sign where couplings compete.", "A coupling's neighbours are the number of such pairs that an atom of its first site has, on average.", "The remaining notes are on the crystal's structure and ground state.", "r²SCAN puts the magnetic metals Cr, Fe and Co too low in energy beside many of their compounds, so one that has been made can seem unstable, most of all where that element is among its competing phases.", "r²SCAN can give a metal moments that are too large, or that the real one lacks, and can choose the wrong order."], "caution": "Some of these results are doubtful; see the notes after them.", "values": {"curie_temperature_K": 205, "mean_field_temperature_K": 271, "curie_weiss_temperature_K": 271, "model_keeps_the_order": true, "magnon_bandwidth_meV": 242, "mean_spins_with_what_they_induce_μB": {"Co": 0.9}, "chief_couplings": [{"pair": "Co–Co", "distance_Å": 4.06, "neighbours": 2, "J_meV": 16.2}, {"pair": "Co–Co", "distance_Å": 5.36, "neighbours": 2, "J_meV": 6.9}, {"pair": "Co–Co", "distance_Å": 6.72, "neighbours": 4, "J_meV": 2.0}, {"pair": "Co–Co", "distance_Å": 7.3, "neighbours": 4, "J_meV": -1.2}, {"pair": "Co–Co", "distance_Å": 8.41, "neighbours": 4, "J_meV": 1.1}, {"pair": "Co–Co", "distance_Å": 8.69, "neighbours": 2, "J_meV": 2.2}]}, "structure": {"cell": {"a": 8.693, "b": 4.063, "c": 7.363}, "sites": [["Y", "2e", 0.25, 0, 0.4101], ["Mg", "2a", 0, 0, 0], ["Mg", "2f", 0.25, 0.5, 0.0458], ["Mg", "4j", 0.0624, 0.5, 0.6947], ["Co", "2e", 0.25, 0, 0.7874]], "relaxed_in": "r²SCAN", "starting_structure": "a guess, made by putting other elements into a known structure and scaling its cell"}, "ground_state": {"method": "r²SCAN", "program": "dft", "energy_above_hull_meV_per_atom": 89, "magnetic_order": "ferromagnetic"}, "notes_on_the_results": {"notes": ["In this calculation it is a metal. The moment on Y (0.23 μB) counts as induced, and not as a spin. Induced moments are by Hirshfeld's partitioning.", "All of one atom's couplings add up to: Co +70.2 meV. The model fades them out between 12 and 24 Å, and each sum is of the faded ones, though the chief couplings are given whole.", "In the model this order is stable against every small turn, so no spiral, canting or other order lies lower.", "Moments this small change their size as they turn, which the model leaves out, so the temperatures may be wrong by a factor of two or more.", "The magnons are from linear spin-wave theory without anisotropy, and the stiffness D of ħω = Dq² is 1020 meV Å², the geometric mean of three principal values that run from 690 to 1300. That is an exchange stiffness A of 2.8 pJ/m. But the long waves depend too much on distant couplings for that to be given as a value. The higher magnons would be broadened by the electrons' spin flips. The model holds these small moments at a fixed size, so its magnons may be far off.", "The response is on a k-mesh of 432 points, with a smearing of 0.1 eV.", "A metal's distant couplings converge slowly. In our test on 142 metals of up to 16 atoms, by the force theorem, a k-mesh 1.5 times as fine, with the couplings faded out by 36 Å, changed the mean-field temperature by a median 1%. It changed those stiffnesses and magnon speeds that we would give as values by a median 3%, and one in ten by over 14%, and it reversed the order's stability against small turns in 9 of the metals."]}, "run_times": {"this_property": ["r²SCAN single point (12 atoms, 60 k-points, spin-polarised, light settings): 12 s on 4 vCPUs (AMD EPYC).", "r²SCAN single point with exchange couplings (12 atoms, 432 k-points, spin-polarised): 4.7 min on 16 vCPUs (Intel Xeon).", "UppASD, classical Heisenberg Monte Carlo temperature scan with the model's ground state and spin waves (2 spins and 448 couplings per cell, supercells of some thousands of spins): 4.3 min on 2 vCPUs (AMD EPYC).", "Together these used 84 vCPU-minutes."]}}